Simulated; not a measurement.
{"formula": "KCdSb", "space_group": "P4/nmm", "property": "lattice thermal conductivity", "of": {"temperature_K": 600}, "method": {"name": "the phonons' Boltzmann equation with three-phonon, four-phonon and isotope scattering but none by electrons, and wave-like tunnelling between branches, on forces from r²SCAN+rVV10", "program": "The DFT code, phono3py 4.13 and FourPhonon 1.3, with our own scripts for the force constants", "known_error": "In our tests near 300 K, some in PBEsol, crystals that were too anharmonic for this method or had imaginary modes came out at 0.3 to 4 times the measured value."}, "notes": ["The crystal is taken as perfectly ordered, and any mixing of its elements on one kind of site, as in a solid solution, would usually lower the conductivity, and greatly if their masses differ widely.", "The supercells' electrons are smeared by 0.2 eV, which weakens any anomaly that comes from the Fermi surface.", "Wavevectors q are in the reciprocal axes of the conventional cell.", "The values leave out spin–orbit coupling.", "The remaining notes are on the crystal's structure and ground state.", "A real form can lie above another if it is made at high pressure or temperature. DFT can also misrank two forms, as r²SCAN puts rutile above anatase, and hcp Co above bcc."], "caution": "Some of these results are doubtful; see the notes after them.", "values": {"conductivity_W_per_m_K": null}, "structure": {"origin_choice": 2, "cell": {"a": 4.786, "c": 8.218}, "sites": [["K", "2c", 0.25, 0.25, 0.3431], ["Cd", "2a", 0.75, 0.25, 0], ["Sb", "2c", 0.25, 0.25, 0.7877]], "relaxed_in": "r²SCAN+rVV10", "starting_structure": "a calculated one from the Materials Project"}, "ground_state": {"method": "r²SCAN+rVV10", "program": "dft", "energy_above_hull_meV_per_atom": 6, "magnetic_order": "none"}, "notes_on_the_results": {"notes": ["The conductivity isn't settled, since in displacements as large as thermal motion's at 600 K the cubic forces are 36.2% of the harmonic ones, and we trust force constants of the lattice at rest only up to 30%. Its phonons' widths are on average 6.3% of their frequencies. The fitted force constants give no imaginary phonon.", "The solution itself came to 0.86 W/(m K), as a mean over directions. That and the figures below may be far off, and count as no values. In our tests, crystals that were too anharmonic mostly came out at 0.4 to 0.9 times their measured conductivities, but CuI at 4 times. The force constants were fitted to the forces in 108 randomly displaced supercells, without the long-range forces of Born charges, which need a gap.", "By direction, the solution came to 1.01 W/(m K) in the plane of a and b, and 0.56 along c.", "In r²SCAN+rVV10 the crystal has no gap, or one of under 0.1 eV. Heat that electrons carry, which is most of a good metal's, is left out, and so is their scattering of phonons. In our test, InAs, InSb and black phosphorus, whose calculated gaps are under 0.1 eV, came within 13% of their measured conductivities. Cu, TiC and θ-TaN came within 15% of the lattice's part in published calculations that have that scattering, but W was 4 times as high. Al was about 2 to 3.5 times as high as published even without it. TiN, HfN, TaC and NbC, which were checked for their high values, were 4 to 9 times as high as published lattice parts.", "The heat capacity is 1.31 MJ/(m³ K). In displacements as large as classical thermal motion's, the cubic forces are 36% of the harmonic ones. The strongest bonds set that figure, which says little of a loosely held atom. Over all the modes, most of which carry little heat, the phonons' widths are on average 6.3% of their frequencies. Four-phonon collisions make 16% of the scattering of those that carry the heat.", "Half of the heat is carried by phonons below 31 cm⁻¹, and nine tenths below 108, in a spectrum that reaches 154. Half is carried by free paths of over 8.4 nm, in modes that hold 1.6% of the heat capacity. Half is carried by phonons that are faster than 1.5 km/s, and half by those that live longer than 4.5 ps. These medians follow whichever modes still carry the heat, so more scattering can raise them.", "By frequency, in steps of 20 cm⁻¹ from zero, the shares of the heat are 34, 26, 21, 4, 3 and 8%, with 5% above 120. By branch, counted from the lowest at each wavevector, the first 6 carry 30, 21, 24, 6, 4 and 0%, and the other 12 together 15%.", "These are the 8 modes with the largest shares of the heat on this mesh of 2,025 wavevectors, each with its number of equivalent wavevectors, its frequency, speed and lifetime, and their joint share: branch 3 at q = (1/15, 0, 0), ×4, 16 cm⁻¹, 3.3 km/s, 41 ps, 4.8%; branch 1 at q = (1/15, 0, 0), ×4, 6 cm⁻¹, 1.5 km/s, 150 ps, 3.6%; branch 3 at q = (1/15, 0, 1/9), ×8, 19 cm⁻¹, 2.9 km/s, 21 ps, 3.2%; branch 1 at q = (1/15, 0, 1/9), ×8, 11 cm⁻¹, 1.7 km/s, 41 ps, 2.2%; branch 2 at q = (0, 0, 1/9), ×2, 7 cm⁻¹, 1.5 km/s, 160 ps, 2.0%; branch 1 at q = (0, 0, 1/9), ×2, 7 cm⁻¹, 1.5 km/s, 160 ps, 2.0%; branch 2 at q = (1/15, 1/15, 1/9), ×8, 16 cm⁻¹, 1.9 km/s, 26 ps, 1.5%; branch 3 at q = (0, 0, 1/9), ×2, 13 cm⁻¹, 2.9 km/s, 34 ps, 1.5%. The modes nearest Γ also stand for the longer waves that the mesh misses, so their shares, and those of the lowest frequencies, depend on the mesh. The four-phonon rates are sampled at random, so the lifetime and share of a mode that is scattered mostly that way can be far off.", "It would be 20% higher without four-phonon scattering, the same with one isotope of each element, and 1% lower by relaxation times, which treat every collision as resisting the flow. Tunnelling between modes gives 14% of it, or 0.12 W/(m K), which is left out of the shares of the heat above. Our own correction for the longest sound waves, which phono3py's mesh samples poorly, gives 9% of the conductivity. In grains of 100 nm, whose walls scatter every phonon, it is 0.71 W/(m K), or 83% as much. That includes 0.12 W/(m K) of tunnelling, which was calculated again with the walls' scattering added to the modes' widths. Of the heat in those grains, tunnelling aside, half is carried below 39 cm⁻¹ and nine tenths below 113, and the lowest three branches carry 68%. With tunnelling, the conductivity within such a grain is 0.85 W/(m K) along a, 0.85 along b and 0.41 along c. Tunnelling isn't calculated again for the mean values without four-phonon scattering and with one isotope of each element, but is held at 0.12 W/(m K).", "By the fitted force constants, the lowest optical mode at Γ is 40 cm⁻¹, moving the atoms mostly perpendicular to c, with 66% of its kinetic energy on Sb and 28% on Cd; and the lowest mode of the waves that double the cell, at Z, is 19 cm⁻¹, moving the atoms mostly perpendicular to c, with 47% of its kinetic energy on Cd and 44% on Sb. Under 40 cm⁻¹ the fit can be off by tens of cm⁻¹, and can hide a weak instability. A mode can be low because its atoms are heavy, so these shares needn't show which atom is held most loosely.", "At 600 K its phonons are strongly damped. Heat then also shifts their frequencies, which is left out, and can change the value by a third or more.", "A separate calculation of its harmonic spectrum, by frozen waves, found no imaginary mode at its own wavevectors.", "The remaining notes are on the crystal's structure and ground state.", "The crystal lies 6 meV per atom above another structure of this formula, one built by analogy with a form of NaCdSb, in space group Pnma.", "In r²SCAN+rVV10, a gap as narrow as this crystal's is often half the real one, or less."]}, "run_times": {"this_property": ["Drawing of randomly displaced supercells: 1 s on 4 vCPUs (AMD EPYC).", "r²SCAN+rVV10 single point, 52 runs: from 18 s (18 atoms, 36 k-points) to 4.0 min (30 atoms, 20 k-points) on 4 vCPUs, summing to 57 min.", "r²SCAN+rVV10 single point, 52 runs: from 6 s (18 atoms, 25 k-points) to 66 s (24 atoms, 3×3×3 k-mesh) on 16 vCPUs, summing to 17 min.", "r²SCAN+rVV10 single point, 8 runs (30 atoms): from 3 s (3×3×3 k-mesh) to 4 s (30 k-points) on one H100 GPU, summing to 27 s.", "phono3py and FourPhonon, phonon Boltzmann transport with three-phonon scattering and randomly sampled four-phonon processes, after a fit of force constants to given forces (6 atoms, 2,025 three-phonon q-points): 3.8 min on 16 vCPUs (AMD EPYC).", "Together these used 9.3 vCPU-hours and 27 s of an H100."]}}